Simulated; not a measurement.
{"formula": "SrGa4O7", "space_group": "Pmn2_1", "property": "dielectric response", "method": {"name": "r²SCAN perturbation theory, at 0 K", "program": "dft", "known_error": "In our tests against measurements, in r²SCAN, electronic permittivities of main-group and closed-shell compounds were typically 4% too high (65 crystals), and static ones under 20 were 4% off (85, mostly measured at room temperature)."}, "notes": ["The indices and the reflectance, at normal incidence, hold well below the gap and above the vibrations, and the polarisability is by Clausius and Mossotti's relation. A single permittivity is a mean over directions, and the single index and the reflectance follow from the mean electronic permittivity. The principal indices are listed lowest first, and the birefringence is their spread.", "Tensors have x along a and y in the plane of a and b, and a Born tensor is that of the atom at its site's listed position, with a row for each direction of the field. An element's sites are numbered in the structure's order.", "The listed frequencies are harmonic, at Γ and transverse, with each degenerate set given once. Stability away from Γ wasn't calculated.", "The static permittivity is for a cell that keeps its shape, so it leaves out any part from a piezoelectric strain.", "The remaining notes are on the crystal's structure and ground state.", "The gap in r²SCAN is typically 20 to 30% too narrow, by our tests."], "structure": {"cell": {"a": 13.11, "b": 5.213, "c": 4.961}, "sites": [["Sr", "2a", 0, 0.1319, 0], ["Ga", "4b", 0.1172, 0.6696, 0.4585], ["Ga", "4b", 0.2486, 0.1816, 0.4442], ["O", "2a", 0, 0.8133, 0.3396], ["O", "4b", 0.1253, 0.7394, 0.8201], ["O", "4b", 0.1277, 0.3323, 0.3628], ["O", "4b", 0.2316, 0.8429, 0.317]], "relaxed_in": "r²SCAN", "starting_structure": "a calculated one from the Alexandria database"}, "values": {"static_permittivity": 11.9, "electronic_permittivity": 3.16, "ionic_permittivity": 8.76, "refractive_index": 1.78, "principal_refractive_indices": [1.773, 1.778, 1.781], "birefringence": 0.008, "reflectance_below_the_gap": 0.078, "electronic_polarisability_Å3_per_formula_unit": 16.9, "static_permittivity_tensor": [[10.9, 0, 0], [0, 13.0, 0], [0, 0, 11.9]], "electronic_permittivity_tensor": [[3.16, 0, 0], [0, 3.14, 0], [0, 0, 3.17]], "born_charges_e": [{"site": "Sr", "mean": 2.59, "tensor": [[2.62, 0, 0], [0, 2.59, 0.02], [0, 0.06, 2.57]]}, {"site": "Ga1", "mean": 2.7, "tensor": [[2.74, -0.27, 0.28], [0.1, 2.72, 0.15], [-0.11, 0.02, 2.64]]}, {"site": "Ga2", "mean": 2.63, "tensor": [[2.48, 0.07, 0.2], [-0.2, 2.59, -0.09], [-0.16, 0.07, 2.82]]}, {"site": "O1", "mean": -1.96, "tensor": [[-2.55, 0, 0], [0, -1.66, 0.36], [0, 0.39, -1.65]]}, {"site": "O2", "mean": -1.82, "tensor": [[-1.82, 0.01, -0.27], [-0.13, -1.46, -0.26], [-0.28, -0.28, -2.18]]}, {"site": "O3", "mean": -1.85, "tensor": [[-1.85, 0.28, -0.23], [0.4, -2.27, -0.18], [-0.11, -0.15, -1.43]]}, {"site": "O4", "mean": -1.98, "tensor": [[-1.58, -0.39, 0.25], [-0.36, -2.05, -0.18], [0.37, -0.13, -2.31]]}], "infrared_active_frequencies_cm-1": [47, 53, 60, 82, 84, 93, 114, 129, 138, 144, 154, 165, 168, 172, 203, 208, 211, 213, 227, 232, 245, 249, 254, 272, 276, 281, 291, 307, 327, 369, 377, 497, 508, 521, 521, 538, 559, 577, 582, 587, 603, 608, 620, 651, 661, 714, 723, 734, 735, 750, 777, 786], "permittivity_that_each_adds": [0.04, 0.91, 1.63, 1.75, 0.34, 0.64, 0.0, 0.04, 0.02, 0.05, 0.09, 0.0, 0.01, 0.08, 0.08, 0.16, 0.08, 0.09, 0.39, 0.06, 0.13, 0.01, 0.35, 0.23, 0.02, 0.03, 0.01, 0.01, 0.01, 0.04, 0.07, 0.02, 0.03, 0.23, 0.25, 0.05, 0.04, 0.11, 0.17, 0.03, 0.12, 0.09, 0.0, 0.02, 0.01, 0.16, 0.02, 0.0, 0.03, 0.02, 0.0, 0.0], "other_optical_frequencies_cm-1": [51, 111, 115, 129, 150, 179, 213, 226, 294, 315, 515, 533, 601, 614, 718, 744, 785], "highest_polar_longitudinal_frequency_cm-1": 792}, "ground_state": {"method": "r²SCAN", "program": "dft", "energy_above_hull_meV_per_atom": 67, "magnetic_order": "none"}, "notes_on_the_results": {"notes": ["Of the 8.76 that the ions add to the mean permittivity, 1.75 comes from the vibration at 82 cm⁻¹ (kinetic energy 72% Sr, 16% Ga and 12% O), 1.63 from that at 60 cm⁻¹ (89% Sr) and 0.91 from that at 53 cm⁻¹ (88% Sr). The polar vibrations' mean frequency, weighted by what each adds and taken over inverse squares, is 85 cm⁻¹.", "The lowest optical vibration's kinetic energy is 68% Ga and 28% O, and the highest one's 85% O and 15% Ga.", "The remaining notes are on the crystal's structure and ground state.", "Another structure of this formula, a measured one (COD 2002229) in space group C2/c, lies 63 meV per atom below the crystal."]}, "run_times": {"this_property": ["r²SCAN DFPT Γ-point phonons, permittivity and Born charges with their ground state (24 atoms, 32 k-points, further k-points of its own for the field's response): 85 s on 16 vCPUs (AMD EPYC)."]}}